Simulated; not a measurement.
{"film": "amorphous In–Sn–Zn oxide (In:Sn:Zn = 3:1:2)", "defect": "a proton", "series": "Protons in whole cells of amorphous oxides, from film to film", "method": "Plane-wave PAW DFT in our DFT code, at the one k-point (¼, ¼, ¼) and at the film's own fixed lattice. r²SCAN found the structures, with the middle of a smooth cutoff at 330 eV in the searches and then at 540 eV. HSE06, DD-PBE0 and HISS are single points at those structures, at 510 eV. DD-PBE0 has 1/ε∞ = 0.251 of exact exchange, by the film's calculated ε∞, and HISS is a double range-separated hybrid. An even number of electrons was relaxed without spin, and then tested for a lower magnetic state in r²SCAN, but not in the hybrids. \"HSE06, relaxed\" has each structure converged again in HSE06. The search alone was at the k-point (½, ½, ½). A site is named by the metals about its O in the perfect film. The proton was relaxed from three starts on every O, and from more on the lower ones, with no anneal of the film. The hydride was relaxed in holes throughout the cell, and again about the lowest. A minimum or a hop wasn't kept if its atoms that move over 0.5 Å are 20 or more, and form a chain across the cell, and so join their own images. A glass can relax for good when it's disturbed. So at low or limiting minima the defect was undone and the film relaxed, and any gain of over 0.05 eV was added back there, and at each minimum that is nearer to that film than to the first. That test can miss a gain, so a low site may still owe some of its depth to one. It can also find a gain that a form hadn't taken, which puts that form too high. At −1, H was also searched throughout the cell as a hydroxyl beside two electrons that metals trap, mostly by drawing two metals together as the O between them made way, or by making room for a lone pair on any Sn, Sb or Ge. That search was at (¼, ¼, ¼), and passed over any form whose undoing left the glass itself lower. Each such form has its own correction for images. It had no hops, so how fast it arises is unknown. Hops between those minima were then tried in rounds, the likeliest to carry the flow first, by nudged elastic bands or from guessed saddles, and each saddle was converged and relaxed down both sides. It gets the lesser of their gains, and lies no lower than either. A converged elastic band also joins its own ends, at its top, and a low one that failed to was run longer, with twice the images. A band can step over a narrow saddle or a gain, or pass through a minimum or a hop that spans the cell, and so may join its ends too low. The search paired only minima whose O lie within 3.5 Å in the perfect film, and tried at most two hops between two O. But the film can shift two O together, so a last stage also allowed pairs whose O lie further apart, and any hop that was guessed to be low. It tried those that were likely to lower the way across, in up to six rounds. The long-range barrier is the top of the lowest way that was found from a site to its own periodic image, over the cell's lowest site, without the zero-point energy. The diffusivity D is that of one defect in equilibrium on the whole periodic network, as the mean of three axes. The search aims at the lowest way in any direction, so D is often that of one channel, which repeats from cell to cell. Rates are from harmonic transition-state theory with quantum modes and no thermal expansion, times Skodje and Truhlar's tunnelling factor for a parabolic barrier. A prefactor is one saddle's rate divided by exp(−barrier/kT), so it includes the zero-point energy, which the barrier leaves out. Every method's rate has r²SCAN's prefactor, in which any other mode within 15 cm⁻¹ of zero counts as 15. The modes are the whole cell's, at the search's settings. A site's share of the time includes its vibrations' free energy, and a rate from the lowest site counts only for that site's share. Only the sites and saddles that matter most were converged at 540 eV, and have their own hybrids and modes. The rest keep the search's energies, moved as those moved on average, though a hybrid can reorder them by a few tenths of an eV. A step's free energy is never taken as lower than that of either end. Where unconverged minima more than halved D in that way, the weightiest were converged too. A missed hop would make D too low, and a missed deeper site too high. A real film also has rarer and deeper sites than one cell, and other defects that trap, so fewer defects should move more slowly there. A formation energy has the Fermi level at the same method's conduction edge, with the atoms at rest, counts O from ½O₂ and H from ½H₂, and has Kumagai and Oba's correction for a charge's images, as the mean over the cell's converged structures at that charge. The level is the Fermi level at which the lowest forms that were found at the two charges tie, wherever they lie in the cell. It's counted from that edge, so one in the gap is negative. D at the edge is for the Fermi level at the conduction edge, if the proton freely becomes the cell's lowest hydride or, where that was searched, its lowest hydroxyl beside two trapped electrons, which are assumed not to move. It counts H's own three modes in each. A hydride can in fact hop, which may raise it by several decades where the (+1/−1) level is in the gap, while a lower form at −1 would lower it. A metal counts as bonded to O and to H within 2.65 and 2.45 Å for In, 2.6 and 2.35 Å for Sn and 2.5 and 2.25 Å for Zn. A bond to O is broken or made if it passes that by 0.15 Å on both sides.", "film's_making": "The film is modelled by 6 cubic and periodic cells of 145 atoms, with no surface and no hydrogen of their own. They're fully oxidised (In at +3, Sn at +4, Zn at +2), so no cation dopes them, and they have no carriers. A learned potential cooled each from a melt, at 30 K/ps from 1,900 to 700 K, at no pressure. Its cations began mixed at random, and cells so small can't show whether they would separate. r²SCAN relaxed the cells to zero pressure, though a cube keeps a shear stress, mostly of 1 to 2 GPa, and aged them: it put a vacancy (neutral, and +2) or a proton at each O, or a hydride beside each metal atom, relaxed, undid that and relaxed again, and kept forms that were over 0.04 eV lower with no O–O or metal–metal bond. A wider search can still find lower ones. A sputtered or ALD film isn't made so, and its structure may differ.", "known_errors": "The following tests are of the same methods in amorphous In–Ga–Zn oxides, and not in this film. In six cells of different compositions, r²SCAN's search went on with more starts at every O and about 70% more hops, but within its limits on which minima it pairs. That moved the barrier by at most 0.04 eV (3%), and D at 300 °C by at most 0.4 of a decade. An anneal by a learned potential, of 32 ps at up to 900 K, then led to a deeper site in two, by 0.12 and 0.18 eV (9 and 15% of the barrier, and about a decade in D), or in all six, by up to 0.5, if changes that span the cell count. In 14 cells the lowest site and the two weightiest saddles were converged again in a cell eight times as large, in r²SCAN at the lower cutoff and with no new search. The heights of 27 saddles moved by 0.12 eV (root mean square; 9% of the mean barrier), and by up to 0.3, while 1 didn't converge. None of those cells was of lowered density. Some of a site's depth in a hybrid may be a gain of the film's that r²SCAN lacks. The remaining tests were of single hops in such films. At the full cutoff and with opposite finite differences, 12 hops' r²SCAN prefactors moved by 0.08 of a decade (root mean square; 20%), but the harmonic approximation itself wasn't tested. At the same structures, 31 r²SCAN barriers differed in VASP by 0.05 eV (root mean square; 6%). Against the RPA at the same structures, 36 barriers of defects with H were on average 12% lower in r²SCAN, and 7 to 8% in HSE06 and DD-PBE0, while HISS's scattered by 12%. For 24 of bare vacancies, the root mean square difference was 5% in HSE06 and DD-PBE0, 10% in r²SCAN and 14% in HISS.", "lab_check": "Nothing that this method gives for defects in this film has been checked against measurements. Against six measured amorphous oxides with Sn or Mg, HSE06's gaps were on average 31% too narrow, and HISS's and DD-PBE0's 12 and 15% off (root mean squares). What follows is of the same method in oxides of In, Ga and Zn alone. For H⁺ in crystalline In₂O₃, HSE06's diffusivity at 450 °C was 6 times the measured one, within our bar of 30 times, but its activation energy was 44% (0.21 eV) too high, which misses our bar of 25%. In amorphous InGaZnO₄, HSE06's diffusivity (a geometric mean of eight cells) was off from four measured ones by a factor of 12 (from the logarithms' root mean square), within the bar of 30, being about 12 times too low at 100 °C and 19 times too high at 400. Its activation energy was 54% (0.44 eV) over the slope through those four, which misses the bar of 25%, and the other methods' were 46 to 68% over. The search was widened after the first comparison, in which HSE06 had a factor of 14 and 61%. The four are from one study, by way of a later paper's figure, of films rich in H whose ratio we took to be 1:1:1, and don't lie on one line: deuterium's slope up to 200 °C is 0.89 eV, and H's from 300 °C is 1.29. In crystalline ZnO, where we set no bar as measured slopes disagree, HSE06's diffusivity at 300 °C was about 85 times two measured ones, which traps may lower. Models of films' anneals and transistors' drift that were built on like calculations have missed their tests against measurements.", "cell": {"name": "cell 1", "atoms": "In30 Sn10 Zn20 O85", "side_Å": 12.26, "film's_density_g/cm³": 6.55, "defects_per_cm³": "5e+20"}, "search": "387 relaxations and 360 tried hops gave 322 minima and 294 saddles that were kept. Of those, 6 sites and 9 tops were converged at 540 eV and kept, which in r²SCAN at 300 °C have 100% of the defect's time and 89% of the resistance. The main ones are given.", "lowest_sites": [{"site": "O 62 (In2Zn)", "hydrogen": [{"nearest_O_Å": 0.983, "next_O_Å": 1.73, "between_those_O_Å": 2.7, "nearest_O's_metals": "In at 2.16 Å (6 O), Zn at 2.17 Å (4 O), In at 2.41 Å (6 O)", "Bader_charge_e": 0.6}], "film's_change": {"furthest_move": "O by 0.95 Å", "move_over_0.5_Å": "1 O", "bonds_broken": "1 In–O", "bonds_made": "1 In–O"}, "over_the_lowest_eV": {"r²SCAN": 0.0, "HSE06": 0.07, "DD-PBE0": 0.07, "HISS": 0.14, "HSE06, relaxed": 0.07}, "share_of_the_defect's_time_in_r²SCAN": {"100 °C": "25%", "400 °C": "25%"}}, {"site": "O 62 (In2Zn)", "hydrogen": [{"nearest_O_Å": 0.99, "next_O_Å": 1.61, "between_those_O_Å": 2.58, "nearest_O's_metals": "In at 2.16 Å (6 O), In at 2.22 Å (5 O)", "Bader_charge_e": 0.61}], "film's_change": {"furthest_move": "Zn by 0.40 Å", "bonds_made": "1 Zn–O"}, "over_the_lowest_eV": {"r²SCAN": 0.0, "HSE06": 0.0, "DD-PBE0": 0.0, "HISS": 0.03, "HSE06, relaxed": 0.0}, "share_of_the_defect's_time_in_r²SCAN": {"100 °C": "74%", "400 °C": "72%"}}, {"site": "O 79 (InZn3)", "hydrogen": [{"nearest_O_Å": 0.966, "next_O_Å": 2.1, "between_those_O_Å": 2.82, "nearest_O's_metals": "Zn at 2.05 Å (5 O), Zn at 2.05 Å (5 O), In at 2.57 Å (6 O)", "Bader_charge_e": 0.54}], "film's_change": {"furthest_move": "O by 0.50 Å", "bonds_broken": "1 Zn–O"}, "over_the_lowest_eV": {"r²SCAN": 0.16, "HSE06": 0.1, "DD-PBE0": 0.09, "HISS": 0.0, "HSE06, relaxed": 0.11}, "share_of_the_defect's_time_in_r²SCAN": {"100 °C": "0%", "400 °C": "0%"}}], "lowest_way_across_in_r²SCAN": {"steps": 18, "sites": "O 80 (In2Sn), O 89 (InSnZn), O 134 (In3Zn), O 70 (In2Zn), O 83 (InZn3), O 137 (In3Zn), O 67 (In2Sn), O 93 (In2Sn), O 80 (In2Sn)"}, "limiting_steps": [{"step": "the proton moves to another O", "top": "a saddle", "sites": ["In2Sn", "In2Sn"], "H_moves_Å": 1.72, "film's_change": {"furthest_move": "Zn by 0.33 Å", "bonds_made": "1 Zn–O"}, "hydrogen": [{"nearest_O_Å": 1.242, "next_O_Å": 1.25, "between_those_O_Å": 2.37, "nearest_O's_metals": "Sn at 2.15 Å (6 O), In at 2.26 Å (6 O), In at 2.46 Å (6 O)", "Bader_charge_e": 0.59}], "atoms_within_3.5_Å_of_the_moving_H_xyz": "H 0.00 0.00 0.00; O -0.06 -0.69 -1.03; O -0.68 0.60 0.86; Sn -2.03 0.07 -0.66; In 0.08 -2.71 0.38; O -2.06 -1.76 0.78; In -1.05 -0.57 2.58; O -0.09 2.82 -0.55; Zn 2.87 -0.46 -0.30; O 2.05 -2.37 0.01; In -0.07 2.80 1.48; O 0.38 -2.03 2.49; O 1.48 1.56 2.42; In 1.60 2.36 -1.57; In 0.95 -0.86 -3.04; O 2.91 1.58 -0.23; O -2.25 1.53 -2.04", "imaginary_wavenumber_cm⁻¹": 1288, "over_the_lowest_site_eV": {"r²SCAN": 1.21, "HSE06": 1.24, "DD-PBE0": 1.24, "HISS": 1.27, "HSE06, relaxed": 1.25}, "prefactor_from_r²SCAN's_lowest_site_THz": {"100 °C": 86.0, "200 °C": 29.0, "300 °C": 16.0, "400 °C": 11.0}, "share_of_the_network's_resistance_in_r²SCAN": {"100 °C": "58%", "400 °C": "53%"}, "sets_the_barrier_in": ["r²SCAN"]}, {"step": "the proton moves to another O", "top": "a saddle", "sites": ["InZn3", "In3Zn"], "H_moves_Å": 0.82, "film's_change": {"furthest_move": "O by 0.45 Å", "bonds_broken": "1 Zn–O", "bonds_made": "1 In–O"}, "hydrogen": [{"nearest_O_Å": 1.151, "next_O_Å": 1.3, "between_those_O_Å": 2.45, "nearest_O's_metals": "Zn at 1.99 Å (4 O), Zn at 2.01 Å (4 O), In at 2.30 Å (6 O)", "Bader_charge_e": 0.59}], "atoms_within_3.5_Å_of_the_moving_H_xyz": "H 0.00 0.00 0.00; O -0.83 -0.79 -0.01; O 0.81 1.02 0.13; Zn -1.75 0.98 0.01; In 2.13 -0.70 -0.75; Zn -0.71 -1.39 1.91; O 0.76 -1.00 -2.27; O -1.44 1.56 1.84; In 0.62 1.58 2.26; O -1.11 1.85 -1.83; O 0.72 -0.48 2.82; In -1.13 -2.13 -1.86; O 1.85 -2.35 0.57; In 0.20 3.17 -0.71", "imaginary_wavenumber_cm⁻¹": 661, "over_the_lowest_site_eV": {"r²SCAN": 1.31, "HSE06": 1.47, "DD-PBE0": 1.47, "HISS": 1.73, "HSE06, relaxed": 1.45}, "prefactor_from_r²SCAN's_lowest_site_THz": {"100 °C": 1800.0, "200 °C": 870.0, "300 °C": 550.0, "400 °C": 410.0}, "share_of_the_network's_resistance_in_r²SCAN": {"100 °C": "24%", "400 °C": "4%"}}, {"step": "the proton moves to another O", "top": "a saddle", "sites": ["InSnZn", "In2Sn"], "H_moves_Å": 2.77, "film's_change": {"furthest_move": "Zn by 0.45 Å", "bonds_made": "1 Zn–O"}, "hydrogen": [{"nearest_O_Å": 1.136, "next_O_Å": 1.31, "between_those_O_Å": 2.43, "nearest_O's_metals": "In at 2.06 Å (5 O), Sn at 2.11 Å (6 O), Zn at 2.41 Å (6 O)", "Bader_charge_e": 0.61}], "atoms_within_3.5_Å_of_the_moving_H_xyz": "H 0.00 0.00 0.00; O 0.72 -0.74 0.48; O -0.96 0.67 -0.57; In -0.96 -1.51 1.40; In 0.05 0.52 -2.42; O 2.01 0.33 -1.51; Zn 2.33 1.04 0.32; Sn 1.98 -1.72 -0.90; O 0.35 -1.83 -2.19; Sn -2.76 1.44 0.14; O -1.80 2.01 1.83; O -2.92 -0.47 1.56; O -2.07 -2.67 -0.02; O 2.48 0.76 2.31; O -0.52 -0.69 3.37", "imaginary_wavenumber_cm⁻¹": 477, "over_the_lowest_site_eV": {"r²SCAN": 0.98, "HSE06": 0.88, "DD-PBE0": 0.89, "HISS": 0.78, "HSE06, relaxed": 0.9}, "prefactor_from_r²SCAN's_lowest_site_THz": {"100 °C": 3.1, "200 °C": 1.9, "300 °C": 1.4, "400 °C": 1.1}, "share_of_the_network's_resistance_in_r²SCAN": {"100 °C": "1%", "400 °C": "14%"}}, {"step": "the proton moves to another O", "top": "a saddle", "sites": ["In3Zn", "InZn3"], "H_moves_Å": 1.35, "film's_change": {"furthest_move": "O by 1.18 Å", "move_over_0.5_Å": "2 O and 1 In", "bonds_broken": "1 In–O", "bonds_made": "1 In–O"}, "hydrogen": [{"nearest_O_Å": 1.137, "next_O_Å": 1.35, "between_those_O_Å": 2.45, "nearest_O's_metals": "Zn at 2.02 Å (4 O), Zn at 2.05 Å (5 O), In at 2.13 Å (5 O)", "Bader_charge_e": 0.6}], "atoms_within_3.5_Å_of_the_moving_H_xyz": "H 0.00 0.00 0.00; O -0.96 -0.53 -0.32; O 0.89 1.00 0.18; Zn -1.27 1.49 -0.10; In 2.44 -0.21 -0.70; O 1.20 -0.48 -2.33; In -0.67 -1.53 -2.18; O -1.14 2.02 1.80; Zn -2.66 -1.10 0.60; O 2.18 -1.91 0.56; In 0.93 1.99 2.07; Zn -0.40 -1.02 2.92; O -0.71 2.46 -1.88; O 1.14 0.07 2.98; In 0.52 -3.34 0.40", "imaginary_wavenumber_cm⁻¹": 664, "over_the_lowest_site_eV": {"r²SCAN": 1.28, "HSE06": 1.25, "DD-PBE0": 1.26, "HISS": 1.27, "HSE06, relaxed": 1.25}, "prefactor_from_r²SCAN's_lowest_site_THz": {"100 °C": 160.0, "200 °C": 84.0, "300 °C": 57.0, "400 °C": 43.0}, "share_of_the_network's_resistance_in_r²SCAN": {"100 °C": "6%", "400 °C": "1%"}, "sets_the_barrier_in": ["HSE06", "DD-PBE0", "HISS", "HSE06, relaxed"]}], "long-range_barrier_eV": {"r²SCAN": 1.21, "HSE06": 1.25, "DD-PBE0": 1.26, "HISS": 1.27, "HSE06, relaxed": 1.25}, "its_range_across_methods": {"eV": 0.06, "percent_of_their_mean": 5}, "that_barrier_plus_the_lowest_site's_formation_energy_eV": {"r²SCAN": -0.29, "HSE06": -0.09, "DD-PBE0": 0.22, "HISS": 0.3, "HSE06, relaxed": -0.06}, "level_(+1/−1)_between_the_lowest_forms,_with_H⁻_alone_at_−1,_from_the_conduction_edge_eV": {"r²SCAN": 1.39, "HSE06": 1.24, "DD-PBE0": 0.93, "HISS": 0.83, "HSE06, relaxed": 1.21}, "that_level_with_the_lower_of_H⁻_and_a_hydroxyl_beside_two_trapped_electrons_eV": {"r²SCAN": 0.8, "HSE06": 0.65, "DD-PBE0": 0.35, "HISS": 0.32, "HSE06, relaxed": 0.62}, "methods_agree_on_that_one's_sign": true, "note_on_it": "In r²SCAN it rests on a shallow trap, whose electrons the band may take in a larger cell.", "diffusivity": {"100 °C": {"log10_of_D_in_cm²/s": {"r²SCAN": -17.6, "HSE06": -17.8, "DD-PBE0": -17.9, "HISS": -17.8, "HSE06, relaxed": -17.9}, "range_in_decades": 0.4, "log10_of_D_at_the_edge": "the same", "proton's_over_deuteron's_in_r²SCAN": 5.0}, "200 °C": {"log10_of_D_in_cm²/s": {"r²SCAN": -14.4, "HSE06": -14.6, "DD-PBE0": -14.7, "HISS": -14.7, "HSE06, relaxed": -14.7}, "range_in_decades": 0.3, "log10_of_D_at_the_edge": "the same", "proton's_over_deuteron's_in_r²SCAN": 3.2}, "300 °C": {"log10_of_D_in_cm²/s": {"r²SCAN": -12.4, "HSE06": -12.5, "DD-PBE0": -12.6, "HISS": -12.6, "HSE06, relaxed": -12.6}, "range_in_decades": 0.2, "log10_of_D_at_the_edge": "the same", "proton's_over_deuteron's_in_r²SCAN": 2.4}, "400 °C": {"log10_of_D_in_cm²/s": {"r²SCAN": -10.9, "HSE06": -11.0, "DD-PBE0": -11.0, "HISS": -11.1, "HSE06, relaxed": -11.0}, "range_in_decades": 0.2, "log10_of_D_at_the_edge": "the same", "proton's_over_deuteron's_in_r²SCAN": 2.0}}, "Arrhenius_fit_of_D": {"activation_energy_eV": {"r²SCAN": 1.1, "HSE06": 1.13, "DD-PBE0": 1.14, "HISS": 1.12, "HSE06, relaxed": 1.14}, "log10_of_D0_in_cm²/s": {"r²SCAN": -2.7, "HSE06": -2.6, "DD-PBE0": -2.5, "HISS": -2.7, "HSE06, relaxed": -2.6}}, "notes": ["The defect was undone at 42 minima of charge +1, and the film gained under 0.05 eV at each."], "run_times": ["rough r²SCAN relaxations of a search, in our DFT code, 48 runs (145 atoms): 27 to 328 s each on 4 vCPUs (AMD EPYC, Intel Xeon).", "rough r²SCAN searches for saddles, from guesses or nudged elastic bands, with their descents, in our DFT code, 359 runs (146 atoms): 82 to 6,882 s each on 4 vCPUs (AMD EPYC, Intel Xeon).", "rough r²SCAN nudged elastic bands with twice the images, and their saddles and descents, in our DFT code, 2 runs (146 atoms): 992 to 1,374 s each on 8 vCPUs (AMD EPYC).", "r²SCAN relaxation and single point, in our DFT code, 6 runs (146 atoms): 134 to 669 s each on 8 vCPUs (AMD EPYC, Intel Xeon).", "single points in HSE06, DD-PBE0, HISS, with the search for lower states, in our DFT code, 15 runs (146 atoms): 37 to 66 s each on one H100.", "HSE06 relaxation and single point, in our DFT code, 4 runs (146 atoms): 1,139 to 1,444 s each on 16 vCPUs (Intel Xeon).", "the whole cell's rough r²SCAN force constants, by finite differences, in our DFT code, 12 runs (146 atoms): 4,582 to 12,260 s each on 4 vCPUs (AMD EPYC, Intel Xeon).", "HSE06 relaxation and single point, in our DFT code, 2 runs (146 atoms): 23 to 29 s each on one H100.", "r²SCAN saddle search and single point, in our DFT code, 9 runs (146 atoms): 159 to 655 s each on 8 vCPUs (AMD EPYC, Intel Xeon).", "HSE06 saddle search and single point, in our DFT code, 6 runs (146 atoms): 28 to 40 s each on one H100.", "HSE06 saddle search and single point, in our DFT code, 3 runs (146 atoms): 1,392 to 1,938 s each on 16 vCPUs (Intel Xeon).", "the whole cell's rough r²SCAN force constants, by finite differences, in our DFT code, 3 runs (146 atoms): 113 to 171 s each on one H100.", "the molecule H₂ in each method, in our DFT code (2 atoms): 128 s on 8 vCPUs (AMD EPYC)."]}